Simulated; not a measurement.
{"formula": "K8Br5Cl3", "space_group": "R-3m", "property": "effective masses", "method": {"name": "r²SCAN+rVV10 without spin–orbit coupling or phonons, as the bare bands' conductivity masses, averaged over each edge's carriers at 300 K", "program": "The DFT code and BoltzTraP2 26.3.1", "known_error": "We have no test on bands as narrow as its holes', whose masses depend strongly on the functional, and whose real carriers often hop as small polarons, while in our tests the electrons' masses of 12 semiconductors were 8% off HSE06's."}, "notes": ["A carrier's mass is the harmonic mean over directions.", "The distance to the next band is the least at one k-point, among the states within 0.1 eV of the edge.", "Spin–orbit coupling splits a degenerate valence top, and can make the holes' density-of-states mass lighter.", "The remaining notes are on the crystal's structure and ground state.", "The gap of a halide in r²SCAN+rVV10 is typically 25 to 35% too narrow, by our tests."], "values": {"electron_mass_mₑ": 0.41, "electron_density_of_states_mass_mₑ": 0.4, "effective_density_of_conduction_states_at_300_K_per_cm3": 6.5e+18, "conduction_bottom_at": "Γ", "distance_to_the_next_conduction_band_eV": 1.1, "hole_mass_mₑ": 4.6, "hole_masses_by_direction_mₑ": {"in the ab plane": 3.6, "along c": 12}, "hole_density_of_states_mass_mₑ": 6.2, "effective_density_of_valence_states_at_300_K_per_cm3": 3.9e+20, "valence_top_at": "Γ", "distance_to_the_next_valence_band_eV": 0.0}, "structure": {"cell": {"a": 9.088, "c": 22.271}, "sites": [["K", "6c", 0, 0, 0.254], ["K", "18h", 0.1639, 0.8361, 0.5861], ["Br", "3a", 0, 0, 0], ["Br", "3b", 0, 0, 0.5], ["Br", "9d", 0.5, 0, 0.5], ["Cl", "9e", 0.5, 0, 0]], "relaxed_in": "r²SCAN+rVV10", "starting_structure": "a calculated one from the Alexandria database"}, "ground_state": {"method": "r²SCAN+rVV10", "program": "dft", "energy_above_hull_meV_per_atom": 4, "magnetic_order": "none"}, "notes_on_the_results": {"notes": ["Two bands meet at the valence top, to within 5 meV."]}, "run_times": {"this_property": ["r²SCAN+rVV10 single point with band energies, 5 runs (16 atoms, 16 k-points): from 8 s (bands at 19 k-points) to 27 s (bands at 320 k-points) on 16 vCPUs, summing to 80 s.", "r²SCAN+rVV10 single point with band energies (16 atoms, 16 k-points, bands at 3 k-points): 8 s on 4 vCPUs (Intel Xeon).", "BoltzTraP2, band interpolation and Boltzmann transport (16 atoms, 11 bands, 189 irreducible k-points): 7 s on 4 vCPUs (Intel Xeon).", "Together these used 22 vCPU-minutes."]}}